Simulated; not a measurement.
{"step": "CH3NCH* → CH3N* + CH*", "face": "tetragonal MoSi₂(110)", "about": "Part of a network of reactions for the thermal atomic layer deposition of MoSi2 on itself. The slab was cut from the crystal at rev-vdW-DF2's lattice (a = 3.215, c = 7.867 Å), and is 6.8 Å thick, with its lowest 50% of atoms held and Mo and Si outermost. In rev-vdW-DF2 its surface energy is 8% above that of the lowest face that was tried, (112), at chemical potentials midway between those of the film's equilibria with its two neighbouring solids. In rev-vdW-DF2's tests of this slab with Cl, CO and an adatom, a finer k-mesh than the energies' moved an energy of adsorption by up to 0.005 eV (0.2%), a wider cell (where the site was the same) by 0.007 eV (0.3%), and more held layers by 0.04 eV (2.1%), where the percentages are of those energies' mean size. The film is taken to be this form of the crystal, though it may grow in another, or be amorphous.", "method": "Plane-wave PAW DFT in our DFT code. rev-vdW-DF2 made the structures and vibrations, from starts that learned potentials proposed, and r²SCAN+rVV10, optB88-vdW and RPBE are single points on those structures. optB88-vdW is close kin to rev-vdW-DF2, so their agreement shows little, and RPBE has no dispersion, so it binds large fragments too weakly. A star marks what is adsorbed. Each fragment is alone in its cell on a clean face, where a film that grows is crowded and rough. Energies are electronic, with no zero-point energy unless they say so. The slab is Mo28Si56, with its lowest 42 atoms held, in a cell of 1.25 nm² by 25 Å, with a dipole correction. Its k-mesh is 2×2 shifted for structures and 3×3 for energies, which are extrapolated from a Gaussian smearing of 0.2 eV. Each energy had a search for lower electronic states. rev-vdW-DF2's also tested for a magnet, and the other methods have spin only where it found one. Wavenumbers are with the slab held still, so by the reduced mass the stretch of a bond to one of its atoms is too low, by up to about half where that atom is much the lighter. Reactants and products are each at their lowest found, and apart, from runs that aren't among those timed here. Atoms count as bonded within 1.22 times the sum of their covalent radii plus 0.1 Å, and hollows of different stacking aren't told apart.", "search": "The learned potential PET-MAD began 18 scans and 40 guesses with the bonds half made, and refined the lowest, which it also tried at 24 other places. Another learned potential climbed from 32 copies of the lowest tops. DFT tried 2 of the lowest paths, and a lower one may exist. Moves between sites and conformers are taken to be faster than the step. One calculator jumped between all these structures, which is the likely cause of any warning on its trajectory's energy.", "known_errors": ["Against 15 barriers of small molecules on Ru, Rh, Ir and NiAl, derived from measurements (three are those of functionals that match molecular beams, one of them RPBE), the mean absolute error was 0.41 eV (46% of the mean size) in rev-vdW-DF2, 0.50 (55%) in r²SCAN+rVV10, 0.35 (39%) in optB88-vdW and 0.16 (18%) in RPBE. On average rev-vdW-DF2 put the 7 from the gas 0.56 eV (77%) too low, the 5 splittings on the surface 0.29 eV (31%) too low and the 3 recombinations 0.28 eV (22%) too high. In rev-vdW-DF2, 29 differences between them of over 0.2 eV (0.87 on average) were 58% off, and 86% had the right sign. So rev-vdW-DF2 missed our pass mark (0.2 eV and 25%, with differences under 50% off and 85% right in sign). RPBE met it. Trends between faces are barely tested. No measured case had a halogen, a precursor or a large ligand, or was on Mo or a silicide.", "A random 162 steps were searched again on PET-MAD alone, about three times as hard and from another seed. In rev-vdW-DF2 its top was over 0.1 eV lower (about 14% of a typical barrier) in 24, and that much higher in 11. Only 10 of the lower ones were converged saddles that lead to the products, and those were at most 0.5 eV lower.", "As a test of the program alone, VASP made r²SCAN+rVV10 single points on the same structures for 1099 steps of smaller fragments without spin. Its barriers differed from our DFT code's by a mean 0.004 eV (0.6% of their mean size), and by at most 0.03."], "outcome": "The top is a saddle that was converged on DFT's forces, with a negative curvature along its mode. DFT relaxations from its two sides gave the structures before and after it. Those could stop at 0.05 eV/Å, so either may be a shelf and no true minimum.", "top_above_the_reactants_eV": {"rev-vdW-DF2": 1.26, "r²SCAN+rVV10": 1.29, "optB88-vdW": 1.22, "RPBE": 1.27, "range": "0.07 eV, 6% of their mean size (0.07 eV without RPBE)"}, "reaction_energy_eV": {"rev-vdW-DF2": -0.93, "r²SCAN+rVV10": -1.16, "optB88-vdW": -0.98, "RPBE": -0.91, "range": "0.25 eV, 25% of their mean size (0.23 eV without RPBE)", "signs": "agree"}, "rates": {"about": "By transition-state theory, at kT/h over the highest in free energy of the top and the two sides, with no tunnelling, diffusion or count of equivalent paths. Where two fragments meet, a constant is per site, and is to be multiplied by both coverages. The adsorbate's atoms vibrate harmonically on a rigid slab, with imaginary modes and those under 50 cm⁻¹ raised to that, which understates the entropy of what is loosely bound.", "°C": [200, 300, 400], "forward": {"rev-vdW-DF2_zero_point_change_to_the_top_eV": -0.1, "rev-vdW-DF2_prefactor_over_the_top_at_300_°C_per_s": "2.1e+13", "log10_rate_constant_per_s": {"rev-vdW-DF2": [0.9, 3.1, 4.7], "r²SCAN+rVV10": [0.5, 2.8, 4.4], "optB88-vdW": [1.3, 3.4, 5.0], "RPBE": [0.8, 3.0, 4.6], "range": [0.8, 0.6, 0.6], "range_without_RPBE": [0.8, 0.6, 0.6]}}, "backward": {"rev-vdW-DF2_zero_point_change_to_the_top_eV": -0.02, "rev-vdW-DF2_prefactor_over_the_top_at_300_°C_per_s": "2.4e+12", "log10_rate_constant_per_s": {"rev-vdW-DF2": [-10.7, -6.7, -3.8], "r²SCAN+rVV10": [-13.6, -9.0, -5.8], "optB88-vdW": [-10.9, -6.8, -3.9], "RPBE": [-10.6, -6.6, -3.8], "range": [3.0, 2.4, 2.0], "range_without_RPBE": [2.9, 2.3, 2.0]}}}, "in_rev-vdW-DF2": {"apart": {"CH3NCH*": "C to 1 Mo and 1 Si; N to 1 Mo and 1 Si", "CH3N*": "N to 1 Mo and 2 Si", "CH*": "C to 2 Mo and 2 Si"}, "along_the_path": {"before": {"eV_against_the_top_on_the_structures_mesh": -1.26, "parting_C1–N3_Å": 1.4, "bonded": "C to 1 Mo and 1 Si; N to 1 Mo and 1 Si"}, "top": {"eV_against_the_top_on_the_structures_mesh": 0.0, "parting_C1–N3_Å": 1.99, "bonded": "C to 1 Mo and 2 Si; N to 1 Mo and 1 Si"}, "after": {"eV_against_the_top_on_the_structures_mesh": -1.75, "parting_C1–N3_Å": 4.02, "bonded": "C to 2 Mo and 2 Si; N to 1 Mo and 2 Si"}}, "at_the_top": {"bonds_to_the_slab_Å": {"C1–Si(s)": [1.84, 2.14], "C1–Mo(s)": [2.17], "N3–Si(s)": [1.79], "N3–Mo(s)": [2.13]}, "own_bonds_Å": {"C1–H2": 1.1, "N3–C4": 1.46, "C4–H5": 1.1, "C4–H6": 1.1, "C4–H7": 1.11}, "bader_charge_e": -2.1, "bader_charges_e": {"C1": -1.17, "H2": 0.08, "N3": -1.38, "C4": 0.34, "H5": 0.01, "H6": 0.01, "H7": 0.0}, "work_function_eV": {"clean": 4.45, "with_it": 4.14}, "d_band_centre_of_the_bonded_atoms_when_clean_eV": -0.11, "largest_move_of_a_slab_atom_Å": 0.34, "wavenumbers_cm-1": "543i 112 151 177 280 377 445 509 660 780 853 1054 1085 1098 1385 1423 1431 2872 2937 2971 3048", "structure_Å": "C1 0.00 0.00 1.14; H2 0.31 -0.06 2.19; N3 -1.95 0.25 1.44; C4 -2.38 0.68 2.77; H5 -2.64 -0.19 3.40; H6 -1.57 1.24 3.26; H7 -3.26 1.34 2.72; Si(s) -0.18 -1.42 -0.01; Si(s) 1.60 0.93 0.06; Mo(s) -1.05 1.49 -0.04; Si(s) -2.81 -0.75 0.23"}}, "run_times": ["a search for a fragment's poses with the learned potential PET-MAD (91 atoms): 441 s on 16 vCPUs (AMD EPYC).", "a search for a step's saddles with the learned potential PET-MAD (91 atoms): 915 s on 16 vCPUs (Intel Xeon).", "rev-vdW-DF2 search for a saddle and its ends in our DFT code, with the learned potential PET-MAD choosing the steps (91 atoms): 936 s on 16 vCPUs (Intel Xeon).", "rev-vdW-DF2 relaxation of a slab in our DFT code (84 atoms): 23 s on 16 vCPUs (AMD EPYC).", "rev-vdW-DF2 single point on a slab in our DFT code, with a search for lower electronic states, 3 runs (84 to 91 atoms): 23 to 518 s each on 16 vCPUs (AMD EPYC).", "r²SCAN+rVV10 single point on a slab in our DFT code, with a search for lower electronic states, 2 runs (84 to 91 atoms): 89 to 111 s each on 16 vCPUs (AMD EPYC).", "optB88-vdW single point on a slab in our DFT code, with a search for lower electronic states, 2 runs (84 to 91 atoms): 34 to 128 s each on 16 vCPUs (AMD EPYC, Intel Xeon).", "RPBE single point on a slab in our DFT code, with a search for lower electronic states, 2 runs (84 to 91 atoms): 24 to 37 s each on 16 vCPUs (AMD EPYC).", "searches for saddles and their ends with a learned potential, and not DFT (91 atoms): 27 s on one shared H100.", "rev-vdW-DF2 force constants of an adsorbate by finite differences in our DFT code, 2 runs (91 atoms): 319 to 917 s each on 16 vCPUs (AMD EPYC, Intel Xeon)."]}